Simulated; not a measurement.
{"material": "amorphous SiO₂/largely crystalline HfO₂ with an oxide layer of 75% Sr and 25% Zr", "family": "dipole layers between amorphous silica and largely crystalline hafnia", "design": {"dopant": "Sr", "codopant": "Zr", "share": 25}, "added_cations_1e14_per_cm2": {"Sr": 5.44, "Zr": 1.81}, "method": "Learned potentials made this structure. NEP89 quenched the two films, and PET-MAD relaxed them, and then, with every mass set to 25 u, melted the middle of the stack at 5000 K, held it at 3200 K for 4.5 ps, cooled it to 1400 K in 9 ps and then to 100 K, and relaxed it. r²SCAN at 500 eV (PAW, Γ point, dipole correction) then relaxed it for up to 12 steps, towards 0.12 eV/Å. Atoms tagged 0 stayed where the potentials put them, and those tagged 2 moved as one body. The undoped stacks' and crystalline oxides' values were calculated beforehand in the DFT code, with the same PAW files. A threshold shift is the vacuum step of a blank, which is the same stack with a layer of HfO₂, less this stack's.", "check_against_measurements": "This method missed its check: for six elements, differences between mean shifts were 0.32 V off, where 0.25 was allowed and predicting no change gives 0.44. That supports a large change's direction, and not its size. The other quantities are unchecked. Measured with Sr alone, in other stacks: the most negative of five caps of unknown dose (Kirsch et al., Applied Physics Letters, 2008), whose shifts were 0.25 to 0.6 V in size (Sivasubramani et al., VLSI Symposium 2007). No measured shift was compared for Zr.", "limits": "There is no silicon channel, gate metal or fixed charge, and the layer was put at the interface by hand. The potentials have no explicit long-range electrostatics. PET-MAD's energies favour large dipoles more than r²SCAN's do, so it probably exaggerates differences between layers. The slab's free faces can set its gap. The melt's height is fixed by an assumed volume for each oxide, which the added thickness mostly repeats.", "note": "This is one small glass. Its step scatters from glass to glass by 0.6 to 1.2 V, depending on the layer, so only the mean of many is a prediction. A state's shares are as the DFT code divides it among the atoms, and another division would give other shares.", "zero_of_the_shifts": "The blank only adds HfO₂ to HfO₂, which should shift nothing, yet its vacuum step lies 0.26 ± 0.05 V from that of the stack with no layer, for an unknown cause. So the zero of these shifts is unsure by about that much, and those from the blank were mostly more negative than the measured ones.", "threshold_shift_of_all_cells_V": {"mean": -1.057, "standard_error": 0.075, "cells": 128, "mean_from_the_stack_with_no_layer": -0.793}, "r2SCAN": {"vacuum_step_hafnia_less_silica_eV": -1.087, "slab_gap_eV": 3.984, "highest_filled_state_shares": {"O": 0.94, "Si": 0.01, "Hf": 0.01, "Sr": 0.03, "Zr": 0.01}, "lowest_empty_state_shares": {"O": 0.39, "Si": 0.0, "Hf": 0.61, "Sr": 0.0, "Zr": 0.0}, "threshold_shift_V": -0.406, "largest_force_left_eV_per_angstrom": 0.097, "dopants": {"Sr": {"effective_coordination_number": 5.1, "oxygen_bond_angstrom": 2.523, "share_of_its_oxygens_on_Si": 0.71, "share_of_its_oxygens_on_Hf": 0.33}, "Zr": {"effective_coordination_number": 5.07, "oxygen_bond_angstrom": 2.076, "share_of_its_oxygens_on_Si": 0.33, "share_of_its_oxygens_on_Hf": 0.58}}, "Si_O_Si_bridges": 40, "oxygens_on_one_Si": 15, "O_O_bonds": 0}, "HSE06_on_that_structure": {"vacuum_step_hafnia_less_silica_eV": -1.218, "slab_gap_eV": 5.02}, "structure_from_the_learned_potentials": {"cell_angstrom": [10.5, 10.5, 29.0], "elements": "O Si Si O O Si Si O O Si O O Si O O O O O Si O O O O O O O O O Si O O Si O O O Si Si O O O Si O O O Si O O Si O O Si Si Si O Si O O O O Si O O Si Si Si O Si Si O O O O Hf Hf O Hf Hf O O O Hf Hf O O O O O O O O O O Hf O O O Hf Hf Hf O O O O O O Hf O Hf O O O O O O O O O Hf Hf Hf O O O Hf O O O Hf O O Hf Hf Hf O O Hf O O Hf O O Hf O Hf O O Sr Zr O O Sr O O Zr Sr Sr Sr Sr O O O O", "tags": "100010111110100100110000101010101110111100001000010111000110101000100110121112112212122212122221121221112221121211222221211111121211212222111122111111111111111111", "positions_angstrom": [[10.158, 0.161, 9.826], [2.773, 7.508, 6.046], [5.548, 6.995, 6.851], [3.584, 1.217, 7.792], [4.201, 1.729, 10.407], [3.217, 6.475, 8.557], [10.212, 4.456, 10.442], [9.869, 0.924, 16.4], [3.456, 5.321, 14.313], [4.828, 2.005, 16.196], [8.08, 2.544, 9.202], [2.497, 7.604, 7.646], [9.728, 10.224, 15.304], [8.548, 8.969, 5.889], [0.393, 4.509, 6.625], [2.27, 8.54, 12.101], [6.854, 7.806, 7.363], [10.115, 5.268, 8.988], [3.282, 0.884, 9.35], [6.77, 5.758, 9.79], [9.142, 8.653, 8.459], [6.147, 5.694, 6.089], [2.276, 0.732, 5.659], [8.913, 0.657, 7.426], [10.494, 2.869, 10.231], [10.33, 0.14, 5.281], [1.813, 1.474, 9.408], [8.212, 4.478, 7.332], [0.608, 1.398, 10.465], [4.796, 1.503, 5.509], [8.684, 4.243, 11.152], [2.027, 4.667, 6.579], [3.125, 7.065, 10.052], [1.042, 0.966, 11.92], [3.275, 9.8, 9.833], [0.05, 9.358, 8.879], [5.599, 4.918, 9.258], [8.428, 0.26, 14.436], [7.996, 9.147, 11.666], [5.996, 5.177, 13.591], [6.69, 4.342, 6.79], [7.545, 0.778, 5.165], [4.416, 7.71, 5.894], [2.776, 3.269, 6.169], [7.377, 0.065, 11.283], [5.593, 3.934, 7.932], [2.401, 5.958, 5.611], [9.656, 5.201, 7.441], [9.346, 6.672, 6.83], [8.298, 1.463, 11.598], [8.824, 0.057, 5.894], [4.732, 3.076, 11.127], [2.466, 8.516, 10.518], [0.935, 8.452, 9.874], [1.202, 10.078, 5.986], [2.55, 5.073, 8.067], [4.798, 6.534, 8.211], [0.661, 5.23, 11.404], [4.38, 4.408, 10.185], [6.364, 1.635, 5.922], [6.346, 3.11, 11.091], [6.475, 1.238, 7.504], [7.918, 2.84, 10.802], [3.366, 1.736, 6.276], [7.773, 1.135, 8.488], [0.888, 9.844, 7.577], [4.666, 4.335, 13.897], [8.456, 7.984, 7.154], [6.737, 3.186, 5.677], [4.195, 3.298, 12.632], [7.197, 0.15, 9.651], [1.851, 8.677, 5.393], [4.732, 3.434, 19.65], [4.635, 2.232, 23.409], [1.041, 1.926, 18.153], [8.172, 3.239, 19.72], [1.254, 8.669, 19.719], [2.884, 1.084, 23.833], [1.326, 4.622, 18.164], [6.357, 2.111, 19.958], [2.882, 10.15, 22.306], [6.387, 10.148, 22.304], [0.951, 7.1, 18.52], [4.635, 3.485, 21.827], [4.668, 5.006, 18.312], [6.387, 8.776, 23.774], [9.885, 8.775, 23.785], [8.146, 8.737, 21.822], [6.894, 6.525, 16.51], [2.883, 6.337, 23.834], [6.317, 9.928, 20.161], [4.635, 0.761, 22.018], [9.882, 4.895, 22.31], [8.134, 6.013, 22.014], [6.386, 1.084, 23.832], [4.615, 10.242, 18.223], [7.97, 8.633, 19.725], [4.634, 7.483, 23.406], [2.842, 6.049, 18.675], [1.127, 8.737, 21.822], [8.137, 3.487, 21.825], [9.888, 9.624, 20.082], [6.22, 7.483, 19.568], [3.081, 2.18, 19.57], [1.134, 0.764, 22.017], [2.881, 4.896, 22.312], [4.633, 6.01, 22.019], [1.172, 3.253, 19.674], [6.953, 8.106, 14.297], [6.386, 3.525, 23.78], [9.87, 2.031, 19.97], [8.137, 0.764, 22.014], [1.165, 9.929, 18.136], [8.633, 6.999, 18.845], [1.134, 3.486, 21.83], [2.88, 8.776, 23.774], [6.384, 6.335, 23.833], [8.137, 2.231, 23.408], [6.384, 4.897, 22.309], [8.572, 7.191, 15.29], [4.636, 8.736, 21.822], [6.48, 4.638, 20.168], [2.845, 9.962, 20.093], [6.41, 0.746, 18.47], [8.154, 4.499, 18.107], [8.128, 1.921, 18.1], [9.939, 4.592, 20.078], [8.136, 7.483, 23.405], [2.918, 7.402, 20.156], [9.88, 3.523, 23.784], [9.875, 0.673, 18.405], [2.736, 0.748, 18.163], [1.131, 7.484, 23.406], [2.913, 4.631, 20.21], [9.881, 6.331, 23.834], [9.885, 10.145, 22.308], [9.884, 1.08, 23.835], [1.132, 6.012, 22.018], [4.519, 8.648, 19.551], [6.121, 0.995, 15.952], [3.348, 1.339, 16.264], [9.997, 5.664, 18.124], [2.884, 3.526, 23.785], [1.134, 2.23, 23.412], [3.996, 7.53, 17.865], [8.024, 9.948, 18.246], [7.486, 6.567, 12.037], [6.616, 5.906, 18.33], [5.175, 2.434, 17.758], [4.574, 9.521, 14.522], [2.669, 0.255, 13.647], [6.088, 0.259, 12.275], [9.474, 7.015, 13.554], [6.4, 10.011, 14.138], [4.867, 7.207, 15.31], [8.134, 2.514, 15.737], [10.254, 9.34, 12.292], [1.392, 6.242, 13.266], [4.991, 3.216, 15.129], [9.331, 8.815, 16.036], [0.558, 10.008, 14.449], [9.714, 5.756, 16.199]]}, "structure_after_r2SCAN": {"cell_angstrom": [10.5, 10.5, 29.0], "elements": "O Si Si O O Si Si O O Si O O Si O O O O O Si O O O O O O O O O Si O O Si O O O Si Si O O O Si O O O Si O O Si O O Si Si Si O Si O O O O Si O O Si Si Si O Si Si O O O O Hf Hf O Hf Hf O O O Hf Hf O O O O O O O O O O Hf O O O Hf Hf Hf O O O O O O Hf O Hf O O O O O O O O O Hf Hf Hf O O O Hf O O O Hf O O Hf Hf Hf O O Hf O O Hf O O Hf O Hf O O Sr Zr O O Sr O O Zr Sr Sr Sr Sr O O O O", "tags": "100010111110100100110000101010101110111100001000010111000110101000100110121112112212122212122221121221112221121211222221211111121211212222111122111111111111111111", "positions_angstrom": [[10.143, 0.145, 9.836], [2.773, 7.508, 6.046], [5.548, 6.995, 6.851], [3.584, 1.217, 7.792], [4.215, 1.726, 10.355], [3.217, 6.475, 8.557], [10.281, 4.457, 10.435], [10.349, 0.703, 16.141], [3.584, 5.175, 14.36], [5.236, 1.852, 15.916], [8.124, 2.551, 9.157], [2.497, 7.604, 7.646], [10.13, 9.945, 15.135], [8.548, 8.969, 5.889], [0.393, 4.509, 6.625], [2.349, 8.52, 12.058], [6.854, 7.806, 7.363], [10.115, 5.268, 8.988], [3.279, 0.87, 9.333], [6.784, 5.773, 9.736], [9.142, 8.653, 8.459], [6.147, 5.694, 6.089], [2.276, 0.732, 5.659], [8.913, 0.657, 7.426], [10.501, 2.854, 10.24], [10.33, 0.14, 5.281], [1.802, 1.432, 9.407], [8.212, 4.478, 7.332], [0.61, 1.38, 10.479], [4.796, 1.503, 5.509], [8.732, 4.289, 11.124], [2.027, 4.667, 6.579], [3.148, 7.054, 10.045], [1.056, 0.927, 11.922], [3.303, 9.783, 9.795], [0.05, 9.358, 8.879], [5.603, 4.92, 9.25], [8.844, -0.022, 14.246], [7.829, 9.308, 11.877], [6.01, 5.179, 13.356], [6.69, 4.342, 6.79], [7.545, 0.778, 5.165], [4.416, 7.71, 5.894], [2.776, 3.269, 6.169], [7.308, 0.22, 11.298], [5.593, 3.934, 7.932], [2.401, 5.958, 5.611], [9.656, 5.201, 7.441], [9.346, 6.672, 6.83], [8.297, 1.563, 11.584], [8.824, 0.057, 5.894], [4.746, 3.077, 11.057], [2.494, 8.504, 10.484], [0.953, 8.448, 9.856], [1.202, 10.078, 5.986], [2.55, 5.073, 8.067], [4.798, 6.534, 8.211], [0.788, 5.18, 11.375], [4.362, 4.429, 10.155], [6.364, 1.635, 5.922], [6.359, 3.175, 10.933], [6.475, 1.238, 7.504], [7.948, 2.914, 10.736], [3.366, 1.736, 6.276], [7.773, 1.135, 8.488], [0.888, 9.844, 7.577], [4.78, 4.254, 13.801], [8.456, 7.984, 7.154], [6.737, 3.186, 5.677], [4.227, 3.247, 12.564], [7.217, 0.163, 9.667], [1.851, 8.677, 5.393], [5.197, 3.244, 19.347], [5.124, 2.041, 23.093], [1.516, 1.733, 17.871], [8.66, 3.053, 19.405], [1.739, 8.477, 19.407], [3.372, 0.893, 23.517], [1.794, 4.432, 17.838], [6.835, 1.93, 19.663], [3.37, 9.959, 21.99], [6.876, 9.957, 21.988], [1.413, 6.908, 18.23], [5.123, 3.294, 21.512], [5.141, 4.827, 18.038], [6.875, 8.584, 23.458], [10.373, 8.584, 23.47], [8.634, 8.546, 21.507], [7.285, 6.175, 16.195], [3.371, 6.146, 23.519], [6.797, 9.741, 19.858], [5.123, 0.57, 21.702], [10.371, 4.704, 21.994], [8.623, 5.822, 21.699], [6.874, 0.892, 23.516], [5.098, 10.05, 17.92], [8.447, 8.44, 19.41], [5.123, 7.292, 23.09], [3.305, 5.861, 18.368], [1.615, 8.546, 21.507], [8.625, 3.296, 21.51], [10.372, 9.434, 19.77], [6.698, 7.308, 19.239], [3.552, 2.0, 19.287], [1.622, 0.573, 21.701], [3.37, 4.705, 21.997], [5.122, 5.819, 21.704], [1.649, 3.08, 19.362], [7.249, 7.942, 14.212], [6.874, 3.334, 23.464], [10.346, 1.851, 19.683], [8.625, 0.573, 21.698], [1.653, 9.734, 17.835], [9.084, 6.812, 18.49], [1.622, 3.295, 21.514], [3.369, 8.585, 23.458], [6.873, 6.144, 23.517], [8.625, 2.04, 23.092], [6.873, 4.706, 21.994], [8.881, 7.02, 15.101], [5.124, 8.544, 21.507], [6.979, 4.447, 19.852], [3.328, 9.777, 19.785], [6.881, 0.565, 18.188], [8.665, 4.306, 17.784], [8.601, 1.734, 17.798], [10.42, 4.425, 19.762], [8.624, 7.292, 23.09], [3.4, 7.212, 19.851], [10.369, 3.332, 23.468], [10.356, 0.481, 18.143], [3.212, 0.56, 17.887], [1.62, 7.293, 23.091], [3.374, 4.447, 19.896], [10.37, 6.14, 23.519], [10.373, 9.954, 21.992], [10.373, 0.889, 23.519], [1.62, 5.82, 21.703], [4.998, 8.461, 19.245], [6.53, 0.861, 15.616], [3.775, 1.149, 15.982], [10.476, 5.482, 17.784], [3.373, 3.335, 23.469], [1.622, 2.039, 23.096], [4.443, 7.361, 17.57], [8.487, 9.772, 17.962], [7.501, 6.539, 11.966], [7.103, 5.69, 18.059], [5.609, 2.234, 17.482], [4.899, 9.302, 14.278], [2.967, 0.077, 13.441], [6.035, 0.493, 12.264], [9.628, 6.934, 13.3], [6.703, 9.842, 13.903], [5.166, 7.04, 15.133], [8.643, 2.264, 15.409], [10.27, 9.275, 12.215], [1.52, 6.184, 13.308], [5.318, 3.123, 14.922], [9.694, 8.584, 15.92], [0.935, 9.633, 14.277], [10.222, 5.623, 15.848]]}, "run_times": ["melt and quench of 2 cells with the learned potential PET-MAD, 64 runs (162 atoms): 3,407 to 6,170 s each on 4 vCPUs (AMD EPYC).", "r²SCAN relaxation, 128 runs (162 atoms): 111 to 1,262 s each on 16 vCPUs (AMD EPYC, Intel Xeon).", "HSE06 single point, 4 runs (162 atoms): 439 to 702 s each on 16 vCPUs (AMD EPYC)."]}